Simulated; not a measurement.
{"formula": "CrCoGe", "space_group": "P6_3/mmc", "property": "altermagnetism and spin splitting", "method": {"name": "r²SCAN", "program": "dft", "known_error": "Its classing of a given order agreed with a second analysis for all 137 antiferromagnets in our tests, and r²SCAN overstated the largest splitting by 40% in the one metal that we set against photoemission (Yang et al., arXiv:2405.12575)."}, "notes": ["A mean splitting is over a k-mesh with points where symmetry allows no splitting, which in our tests made it typically 5% too low, and can hide most of a small one.", "The search can miss an order that alternates from cell to cell, which would be no altermagnet. In our tests on 166 altermagnets that such a search had put below all other sorts of order, a missed one cut that lead by over 25% in a quarter of them, and lay below the altermagnet in two.", "The remaining notes are on the crystal's structure and ground state.", "A real form can lie above another if it is made at high pressure or temperature. DFT can also misrank two forms, as r²SCAN puts rutile above anatase, and hcp Co above bcc.", "r²SCAN puts the magnetic metals Cr, Fe and Co too low in energy beside many of their compounds, so one that has been made can seem unstable, most of all where that element is among its competing phases.", "r²SCAN can give a metal moments that are too large, or that the real one lacks, and can choose the wrong order.", "r²SCAN's large moments on Cr made several metals' volumes over 5% too large in our tests."], "values": {"is_altermagnet": true, "largest_spin_moment_within_a_sphere_μB": 2.91, "wave_type": "g", "mean_splitting_in_the_top_1_eV_of_filled_states_eV": 0.078, "mean_splitting_in_the_bottom_1_eV_of_empty_states_eV": 0.12, "largest_splitting_in_those_filled_states_eV": 0.602, "largest_spin_polarisation_of_a_current_percent": 0, "is_clearly_below_other_sorts_of_order": null, "best_other_order_less_best_altermagnet_meV_per_magnetic_atom": 24}, "structure": {"cell": {"a": 4.096, "c": 5.154}, "sites": [["Cr", "2a", 0, 0, 0], ["Co", "2c", "1/3", "2/3", 0.25], ["Ge", "2d", "1/3", "2/3", 0.75]], "relaxed_in": "r²SCAN", "starting_structure": "a measured one from the Crystallography Open Database"}, "ground_state": {"method": "r²SCAN", "program": "dft", "energy_above_hull_meV_per_atom": 41, "magnetic_order": "antiferromagnetic"}, "notes_on_the_results": {"notes": ["In the calculated order, spins are opposed in all of the Cr–Cr pairs at 2.58 Å. The real crystal's pattern can be another.", "It is an altermagnet, of g-wave type. No translation or inversion takes one spin's atoms to the other's, but a sixfold screw rotation does. So the two spins' bands are split, with a sign that changes across four surfaces through Γ. Of the orders that were searched, the best that isn't an altermagnet lies 24 meV per Cr higher.", "The splittings leave out spin–orbit coupling, and are between each band and the same band of the other spin at its k-point. The largest splitting found in the top 1 eV of the filled states is 0.60 eV, between −0.51 and +0.10 eV from the Fermi level, at a point near k = (0.25, 0, 0.23). Bands are paired in order of energy, which understates a splitting where they cross. By its symmetry, a current is unpolarised in every direction. Here k is in the reciprocal axes of the conventional cell.", "The remaining notes are on the crystal's structure and ground state.", "The crystal lies 41 meV per atom above another structure of this formula, one built by analogy in space group Pnma."]}}